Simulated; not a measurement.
{"formula": "MnThSe3", "space_group": "Cmcm", "property": "orbital make-up of the electronic states", "method": {"name": "r²SCAN, with Löwdin's projections of the states", "program": "our DFT code", "known_error": "In our tests on 61 crystals, our DFT code and VASP agreed within 0.05 eV on a centre and 1 point on a share nine times in ten, but another choice of orbitals often changes a share by 10 to 60% of itself, and typically moves a centre by 0.1 eV, or by 0.3 for an early metal's d and 0.7 for a metal's p."}, "notes": ["Our DFT code projects the states on free atoms' orbitals, made orthogonal by Löwdin's method, and our own script averages over energy, so counts and shares are approximate.", "A shell's centre is the mean energy of the middle 80% of its filled states, over all its element's atoms, and its marks are the means around their 10% and 90% points. Its count includes its share of the bonds, so a formally empty shell has one too.", "Energies are from the valence-band top, and states are counted down to −12 eV, or −17 for Th 6d and Se 4p. A shell may have gaps between its marks, so its centre is a mean and needn't be a level. Weight in a distant band can pull a mark far out, and the centre too.", "The shares of the highest filled and the lowest empty state are means over any states that are degenerate with them. Those within 0.3 eV can differ, since a flatter band nearby can outweigh that state.", "In reality the 5f states of Th are much changed by spin–orbit coupling and by correlation, which are left out, so their figures are only a rough guide.", "The rest of the states lies in shells that aren't named, such as most elements' outer s, or in no orbital, as between the atoms. Most metals' empty p shells aren't projected on, so their neighbours' counts and shares take in part of that weight.", "The d shell of Th is wide enough to take in part of the neighbours' states, so its weight in the filled states can be too high.", "The f shell of Th is empty in the free atom, so its count is mixed in from other states, and its weight in the filled states depends much on the projection.", "r²SCAN puts the empty f levels of Th too low, so their share of the lowest empty states can be too high.", "These states are calculated without spin–orbit coupling, which would split Se 4p, Th 5f and Th 6d.", "The remaining notes are on the crystal's structure and ground state.", "A non-collinear magnetic order, of which none was calculated, may be lower.", "r²SCAN can choose the wrong magnetic order, or give one to a crystal that really has none."], "caution": "The crystal's structure or ground state is in some doubt; see the notes after the results.", "values": {"filled_shells": {"Mn 3d": {"electrons_per_atom": 5.3, "centre_eV": -3.06, "lower_mark_eV": -4.2, "upper_mark_eV": -1.2}, "Th 6d": {"electrons_per_atom": 2.3, "centre_eV": null, "lower_mark_eV": null, "upper_mark_eV": -1.3}, "Th 5f": {"electrons_per_atom": 0.6, "centre_eV": -1.9, "lower_mark_eV": -3.7, "upper_mark_eV": -0.6}, "Se 4p": {"electrons_per_atom": 4.7, "centre_eV": -2.72, "lower_mark_eV": -4.6, "upper_mark_eV": -0.9}}, "shares_within_0.3_eV_of_the_valence_band_top_percent": {"Se 4p": 68, "Mn 3d": 18, "Th 6d": 5, "Th 5f": 4, "the rest": 5}, "shares_within_0.3_eV_of_the_conduction_band_bottom_percent": {"Th 6d": 44, "Mn 3d": 26, "Th 5f": 13, "Se 4p": 9, "the rest": 8}, "shares_of_the_highest_filled_state_percent": {"Se 4p": 97, "Th 5f": 1, "the rest": 2}, "shares_of_the_lowest_empty_state_percent": {"Th 6d": 46, "Mn 3d": 28, "Se 4p": 10, "Th 5f": 8, "the rest": 8}}, "structure": {"cell": {"a": 4.056, "b": 12.742, "c": 9.34}, "sites": [["Mn", "4a", 0, 0, 0], ["Th", "4c", 0, 0.2502, 0.25], ["Se", "4c", 0, 0.9177, 0.25], ["Se", "8f", 0, 0.3566, 0.5586]], "relaxed_in": "r²SCAN", "starting_structure": "a measured one from the Crystallography Open Database"}, "ground_state": {"method": "r²SCAN", "program": "our DFT code", "energy_above_hull_meV_per_atom": 6, "magnetic_order": "antiferromagnetic"}, "notes_on_the_results": {"notes": ["Part of Th 6d lies far down, among the s bands, which pull its lower mark down to −12.2 eV, and can pull its centre too, which comes out at −3.98 eV, so neither is given as a value.", "The remaining notes are on the crystal's structure and ground state.", "Without a U, the gap in r²SCAN of a compound with moments on an open d shell can be several times too narrow."]}, "run_times": {"this_property": ["Our DFT code, r²SCAN single point with density of states (20 atoms, 48 k-points, 378-point k-mesh for the density of states, spin-polarised): 81 s on 16 vCPUs (AMD EPYC)."]}}